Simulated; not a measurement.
{"formula": "Mg3ZnO4", "space_group": "Pm-3m", "property": "shifts of the vibrations at Γ with pressure", "method": {"name": "harmonic modes at Γ, from force constants by perturbation theory in r²SCAN, in cells with 2% less and more volume, with the shape and atoms relaxed", "program": "The DFT code, with our own scripts for the modes and their slopes", "known_error": "In our tests on 14 insulators without moments, half of 62 measured slopes, all under 10 cm⁻¹ per GPa, were met within 0.4, and nine in ten within 1.1."}, "notes": ["A Grüneisen parameter is −d ln ν/d ln V, and a slope is that times the frequency over the bulk modulus, both at zero pressure and 0 K.", "Polar modes are taken at their transverse frequencies.", "In our tests, two codes' Grüneisen parameters differed by up to 0.15 for lines above 170 cm⁻¹, and mostly by up to 0.4 for those from 90 to 150, and none under 90 was compared.", "The remaining notes are on the crystal's structure and ground state.", "The gap in r²SCAN is typically 20 to 30% too narrow, by our tests."], "values": {"highest_mode_slope_cm-1_per_GPa": 3.8, "highest_mode_gruneisen_parameter": 1.23, "least_gruneisen_parameter_of_modes_from_50_cm-1": 0.63, "modes": [{"frequency_cm-1": 189, "symmetry": "T1u", "allowed_in": "infrared", "gruneisen_parameter": 1.25, "slope_cm-1_per_GPa": 1.4, "kinetic_energy_and_motion": "Zn 62%, Mg 23%"}, {"frequency_cm-1": 276, "symmetry": "T2u", "allowed_in": "neither Raman nor infrared", "gruneisen_parameter": 0.63, "slope_cm-1_per_GPa": 1.0, "kinetic_energy_and_motion": "Mg 82%, O 18%"}, {"frequency_cm-1": 358, "symmetry": "T1u", "allowed_in": "infrared", "gruneisen_parameter": 2.16, "slope_cm-1_per_GPa": 4.5, "kinetic_energy_and_motion": "O 55%, Mg 42%"}, {"frequency_cm-1": 400, "symmetry": "T1u", "allowed_in": "infrared", "gruneisen_parameter": 1.71, "slope_cm-1_per_GPa": 3.9, "kinetic_energy_and_motion": "Mg 87%; stretches Mg–O"}, {"frequency_cm-1": 429, "symmetry": "T1u", "allowed_in": "infrared", "gruneisen_parameter": 2.1, "slope_cm-1_per_GPa": 5.2, "kinetic_energy_and_motion": "O 87%; stretches Mg–O"}, {"frequency_cm-1": 430, "symmetry": "T2u", "allowed_in": "neither Raman nor infrared", "gruneisen_parameter": 2.12, "slope_cm-1_per_GPa": 5.3, "kinetic_energy_and_motion": "O 82%, Mg 18%; stretches Mg–O"}, {"frequency_cm-1": 534, "symmetry": "T1u", "allowed_in": "infrared", "gruneisen_parameter": 1.23, "slope_cm-1_per_GPa": 3.8, "kinetic_energy_and_motion": "O 100%"}], "bulk_modulus_GPa": 173}, "structure": {"cell": {"a": 4.223}, "sites": [["Mg", "3c", 0, 0.5, 0.5], ["Zn", "1a", 0, 0, 0], ["O", "1b", 0.5, 0.5, 0.5], ["O", "3d", 0.5, 0, 0]], "relaxed_in": "r²SCAN", "starting_structure": "a calculated one from the Materials Project"}, "ground_state": {"method": "r²SCAN", "program": "dft", "energy_above_hull_meV_per_atom": 22, "magnetic_order": "none"}, "notes_on_the_results": {"notes": ["A separate calculation of its harmonic spectrum, by frozen waves, found no imaginary mode at its own wavevectors."]}, "run_times": {"this_property": ["r²SCAN relaxation in a fixed cell, 3 runs (8 atoms, 500 k-points, 1 step): 6 to 7 s each on 4 vCPUs (AMD EPYC), summing to 20 s.", "r²SCAN DFPT Γ-point phonons with their ground state, 3 runs (8 atoms, 128 k-points): 18 to 21 s each on 4 vCPUs (AMD EPYC), summing to 57 s.", "Together these used 5.1 vCPU-minutes."]}}